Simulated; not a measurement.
{"formula": "KCdBr2Cl", "space_group": "P2_1/m", "property": "spin–orbit splittings at the band edges", "method": {"name": "r²SCAN with spin–orbit coupling", "program": "dft", "known_error": "In our tests on 11 semiconductors with no atom heavier than tellurium, r²SCAN's split-off energies were typically 5% under the measured ones (in Carrier and Wei, arXiv:cond-mat/0403409), while its gaps are usually too narrow, and its spin splittings have had only one test against measurement (Sakano et al., arXiv:1205.3005)."}, "notes": ["The bands, and so the gap, were made self-consistent with spin–orbit coupling, with no atom moved.", "The crystal has an inversion, which with time reversal keeps every level twofold, so no band's spins are split.", "Coordinates of k are in the reciprocal axes of the conventional cell.", "The remaining notes are on the crystal's structure and ground state.", "The gap of a halide in r²SCAN+rVV10 is typically 25 to 35% too narrow, by our tests."], "values": {"r²SCAN_gap_without_the_coupling_eV": 3.63, "r²SCAN_gap_with_the_coupling_eV": 3.61, "valence_top_at": "near k = (0.5, 0.19, −0.5)", "conduction_bottom_at": "Γ", "valence_spin_splitting_meV": 0, "valence_spin_splitting_coefficient_α_eV_Å": 0, "conduction_spin_splitting_meV": 0, "conduction_spin_splitting_coefficient_α_eV_Å": 0}, "structure": {"cell": {"a": 8.568, "b": 4.187, "c": 8.387, "beta": 99.31}, "sites": [["K", "2e", 0.1962, 0.25, 0.36], ["Cd", "2e", 0.3457, 0.25, 0.8311], ["Br", "2e", 0.5986, 0.25, 0.3706], ["Br", "2e", 0.6743, 0.25, 0.9388], ["Cl", "2e", 0.0584, 0.25, 0.7137]], "relaxed_in": "r²SCAN+rVV10", "starting_structure": "a calculated one from the Alexandria database"}, "ground_state": {"method": "r²SCAN+rVV10", "program": "dft", "energy_above_hull_meV_per_atom": 40, "magnetic_order": "none"}, "notes_on_the_results": {"notes": ["Without the coupling, neither edge is a threefold level that lies clear of the other bands, so no split-off energy is given."]}, "run_times": {"this_property": ["r²SCAN single point, 2 runs (10 atoms): 18 s (36 k-points) and 40 s (140 k-points) on 4 vCPUs (Intel Xeon).", "r²SCAN single point with band energies (10 atoms, 36 k-points, bands at 93 k-points): 14 s on 16 vCPUs (Intel Xeon).", "r²SCAN single point with band energies, 2 runs (10 atoms, 36 k-points): 10 s (bands at 20 k-points) and 21 s (bands at 15 k-points) on 4 vCPUs (Intel Xeon).", "r²SCAN+SOC single point with band energies (10 atoms, 36 k-points, with a search for the band edges over many further k-points): 22 s on 16 vCPUs (Intel Xeon).", "Together these used 16 vCPU-minutes."]}}